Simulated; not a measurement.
{"formula": "La6RhAl2", "space_group": "P-62m", "property": "electric field gradients and quadrupole couplings", "method": {"name": "r²SCAN", "program": "dft", "known_error": "These runs use the DFT code's usual PAW data, as the ground state did."}, "notes": ["The gradients are for atoms at rest. Vzz is the tensor's principal value of largest size. A coupling is the size of eQVzz/h, for the isotope's tabulated quadrupole moment Q (Stone, IAEA, INDC(NDS)-0833, 2021). A site's number counts its element's sites in the structure's order."], "caution": "Some of these results are doubtful; see the notes after them.", "values": {"sites": {"La1": {"Vzz_1e21_V_per_m2": 13.5, "asymmetry": 0.27, "isotope": "139La", "quadrupole_coupling_size_MHz": 67.1, "highest_NQR_line_MHz": 14.3}, "La2": {"Vzz_1e21_V_per_m2": 6.53, "asymmetry": 0.97, "isotope": "139La", "quadrupole_coupling_size_MHz": 32.6, "highest_NQR_line_MHz": 6.28}, "Rh": {"Vzz_1e21_V_per_m2": 11.6, "asymmetry": 0.02}, "Al": {"Vzz_1e21_V_per_m2": 2.81, "asymmetry": 0.08, "Vzz_axis": "along c", "isotope": "27Al", "quadrupole_coupling_size_MHz": 9.95, "highest_NQR_line_MHz": 2.98}}}, "structure": {"cell": {"a": 8.942, "c": 3.917}, "sites": [["La", "3f", 0.4069, 0, 0], ["La", "3g", 0.7574, 0, 0.5], ["Rh", "1a", 0, 0, 0], ["Al", "2d", "1/3", "2/3", 0.5]], "relaxed_in": "r²SCAN", "starting_structure": "a calculated one from the Alexandria database"}, "ground_state": {"method": "r²SCAN", "program": "dft", "energy_above_hull_meV_per_atom": 60, "magnetic_order": "antiferromagnetic"}, "notes_on_the_results": {"notes": ["By Löwdin's projections in the DFT code, Al's p orbital along the axis of Vzz holds 0.65 electrons, and the two across it 0.79 each on average. These counts move charge from anions to cations, so they compare only between sites with like neighbours, and to about 0.03 electron. In our tests an imbalance of under 0.2 electron followed the gradient poorly.", "At La1, La2 and Rh, a coarser mesh of k-points may change the gradient by up to a quarter, or by 0.04 × 10²¹ V/m² where it is small.", "The gradients are those of the magnetic state, whose order, uneven filling of the orbitals or slight distortion can give a site a gradient or an asymmetry that the structure's symmetry forbids. Where it makes a site's atoms differ, the largest is given. Vzz runs from +12.2 to +13.5 at La1 and from −5.69 to +6.53 at La2. An NQR line leaves out the hyperfine field of that order, which would split it.", "Where the asymmetry is near 1, Vzz's sign and axis say little.", "The remaining notes are on the crystal's structure and ground state.", "Only some starts reach its moments, and DFT often gives such a metal moments that the real one lacks, so this one's may not be real.", "In its magnetic order, a distortion shifts atoms by up to 0.02 Å, which is averaged out in the structure that is given."]}, "run_times": {"this_property": ["r²SCAN single point with electric field gradients (18 atoms, 330 k-points, spin-polarised): 4.8 min on 16 vCPUs (Intel Xeon).", "r²SCAN single point with electric field gradients on a coarser k-mesh as a check (18 atoms, 168 k-points, spin-polarised): 3.0 min on 16 vCPUs (Intel Xeon).", "r²SCAN single point, 2 runs (18 atoms, 234 k-points, spin-polarised): 3.5 to 4.3 min each on 16 vCPUs (AMD EPYC).", "Together these used 4.2 vCPU-hours."]}}